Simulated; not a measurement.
{"fragment": "Hf(NH2)(HI)I3", "formula": "HfH3NI4", "face": "HfN(100)", "about": "Part of a network of reactions for the thermal atomic layer deposition of HfN on itself. The slab was cut from the crystal at rev-vdW-DF2's lattice (a = 4.529 Å), and is 6.9 Å thick, with its lowest 50% of atoms held and Hf and N outermost. In rev-vdW-DF2 it had the lowest surface energy of 6 endings with the film's own formula, of 6 low-index faces that aren't polar, each in its smallest cell. In rev-vdW-DF2's tests of this slab with Cl, CO and an adatom, a finer k-mesh than the energies' moved an energy of adsorption by up to 0.02 eV (1.1%), a wider cell (where the site was the same) by 0.01 eV (0.6%), and more held layers by 0.07 eV (3.0%), where the percentages are of those energies' mean size. Its low work function can bring the program's warning of density in the vacuum, but 7.5 Å more vacuum moved the energies of NH₃, NH₂ and Br by at most 0.001 eV (0.1% of their binding). Vibrations are taken on a rigid slab, so by the reduced mass the stretch of a bond to one of its N, other than H's, can be a quarter or more too low.", "method": "Plane-wave PAW DFT. rev-vdW-DF2 made the structures and vibrations, from starts that learned potentials proposed, and r²SCAN+rVV10, optB88-vdW and RPBE are single points on those structures. optB88-vdW is close kin to rev-vdW-DF2, so their agreement shows little, and RPBE has no dispersion, so it binds large fragments too weakly. A star marks what is adsorbed. Each fragment is alone in its cell on a clean face, where a film that grows is crowded and rough. Energies are electronic, with no zero-point energy unless they say so. The slab is Hf40N40, with its lowest 40 atoms held, in a cell of 1.03 nm² by 25 Å, with a dipole correction. Its k-mesh is 2×2 shifted for structures and 3×3 for energies, which are extrapolated from a Gaussian smearing of 0.2 eV. Each energy had a search for lower electronic states. rev-vdW-DF2's also tested for a magnet, and the other methods have spin only where it found one. Free molecules and solids were relaxed in rev-vdW-DF2 too, in cells and meshes of their own, and each method has one cutoff for them and the slab. Atoms count as bonded within 1.22 times the sum of their covalent radii plus 0.1 Å, and hollows of different stacking aren't told apart. Wavenumbers are with the slab held still, so by the reduced mass the stretch of a bond to one of its atoms is too low, by up to about half where that atom is much the lighter.", "search": "The learned potential PET-MAD relaxed 112 starts, which were made by docking it at random sites. It then tried 96 changes to the lowest. Another learned potential relaxed 144 more starts. DFT relaxed 3 of the proposed structures.", "known_errors": ["Against 9 binding energies of H, O and small molecules on Ru, Rh and Ir, derived from measurements, the mean absolute error was 0.33 eV (29% of the mean size) in rev-vdW-DF2, 0.49 (43%) in r²SCAN+rVV10, 0.33 (29%) in optB88-vdW and 0.29 (25%) in RPBE. In rev-vdW-DF2, all of them were too strong. RPBE's error is mostly that of NH₃ and two alkanes, which it binds too weakly or not at all. In rev-vdW-DF2, 7 differences between them of over 0.2 eV (0.61 on average) were 25% off, and 100% had the right sign. So rev-vdW-DF2 missed our pass mark (0.2 eV and 25%, with differences under 50% off and 85% right in sign). Trends between faces are barely tested. No measured case had a halogen, a precursor or a large ligand, or was on Mo or a compound.", "In all 26 whole reactions that were checked against tabulated enthalpies (of metal halides, carbonyls and RuO₄), all four methods put the way from the gaseous precursor to the film too far uphill, by a mean 1.6 to 1.9 eV a molecule (47% to 57% of the mean size). Their spread doesn't show this error, and how it's shared among the steps is unknown.", "A random 75 early fragments were searched again, about three times as hard and from another seed. In rev-vdW-DF2 that found a state over 0.1 eV lower (3% of a mean formation energy) in 6 of them, by at most 0.8 eV. The larger ones among them had had about 50 to 65 starts on PET-MAD, where later ones have 112."], "first_starts_that_became_something_else_on_PET-MAD": {"Hf(NH2)I4* + H*": 56, "Hf(NH2)I3* + HI*": 8, "Hf(NH2)I3* + H* + I*": 7, "Hf(NH3)I4*": 5, "others": 12}, "formation_energy_eV": {"reaction": "Hf(solid) + 4 HI(g) + NH3(g) → Hf(NH2)(HI)I3* + 2 H2(g)", "rev-vdW-DF2": -9.44, "r²SCAN+rVV10": -10.48, "optB88-vdW": -9.92, "RPBE": -7.0, "range": "3.48 eV, 38% of their mean size (1.04 eV without RPBE)", "signs": "agree"}, "in_rev-vdW-DF2": {"bonded": "Hf to 4 Hf and 1 N; I to 1 Hf (×3); N to 1 Hf", "bonds_to_the_slab_Å": {"Hf1–N(s)": [2.18], "Hf1–Hf(s)": [3.17, 3.21, 3.21, 3.22], "I4–Hf(s)": [2.96], "I5–Hf(s)": [2.96], "I6–Hf(s)": [2.97], "N7–Hf(s)": [2.25]}, "own_bonds_Å": {"Hf1–I2": 3.26, "I2–H3": 1.64, "Hf1–I4": 2.92, "Hf1–I5": 2.89, "Hf1–I6": 2.93, "Hf1–N7": 2.2, "N7–H8": 1.03, "N7–H9": 1.03}, "bader_charge_e": -0.85, "bader_charges_e": {"Hf1": 1.65, "I2": 0.06, "H3": -0.06, "I4": -0.61, "I5": -0.62, "I6": -0.64, "N7": -1.32, "H8": 0.34, "H9": 0.34}, "work_function_eV": {"clean": 2.87, "with_it": 3.11}, "d_band_centre_of_the_bonded_atoms_when_clean_eV": 1.44, "largest_move_of_a_slab_atom_Å": 0.16, "wavenumbers_cm-1": "27 28 31 39 49 50 62 73 92 95 96 110 126 144 153 171 190 343 381 459 521 663 682 1483 2097 3321 3393", "structure_Å": "Hf1 0.00 0.00 2.23; I2 -0.26 0.40 5.46; H3 -0.97 -0.97 6.02; I4 1.17 2.60 2.89; I5 -1.35 -2.48 2.89; I6 2.56 -1.26 2.91; N7 -1.97 0.99 2.27; H8 -1.98 1.92 2.70; H9 -2.72 0.45 2.72; Hf(s) 2.06 -1.04 0.00; Hf(s) -1.01 -2.07 -0.02; Hf(s) 1.04 2.03 -0.02; Hf(s) -2.03 1.01 0.02; N(s) 0.00 -0.01 0.05"}, "run_times": ["a search for a fragment's poses with the learned potential PET-MAD (89 atoms): 768 s on 16 vCPUs (Intel Xeon).", "relaxations with a learned potential, and not DFT (89 atoms): 24 s on one shared H100.", "rev-vdW-DF2 relaxation of a slab, 4 runs (80 to 89 atoms): 41 to 308 s each on 16 vCPUs (AMD EPYC).", "rev-vdW-DF2 single point on a slab, with a search for lower electronic states, 3 runs (80 to 89 atoms): 50 to 641 s each on 16 vCPUs (AMD EPYC, Intel Xeon).", "r²SCAN+rVV10 single point on a slab, with a search for lower electronic states, 2 runs (80 to 89 atoms): 185 to 640 s each on 16 vCPUs (AMD EPYC, Intel Xeon).", "optB88-vdW single point on a slab, with a search for lower electronic states, 2 runs (80 to 89 atoms): 68 to 134 s each on 16 vCPUs (AMD EPYC, Intel Xeon).", "RPBE single point on a slab, with a search for lower electronic states, 2 runs (80 to 89 atoms): 60 to 81 s each on 16 vCPUs (AMD EPYC).", "rev-vdW-DF2 force constants of an adsorbate by finite differences in the DFT code, 2 runs (89 atoms): 757 to 1,013 s each on 16 vCPUs (Intel Xeon)."]}